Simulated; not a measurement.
{"formula": "NiAuBi2", "space_group": "P-3m1", "property": "Mössbauer parameters", "of": {"nucleus": "197Au"}, "method": {"name": "r²SCAN", "program": "dft", "known_error": "Those of linear gold(I) were 11 to 38% too small, and those of square-planar gold(III) up to 1.9 mm/s off, most of all where the measured one is near zero."}, "notes": ["Spin–orbit coupling is left out, which can move the gradients at and beside Au and Bi. In our tests it moved some heavy elements' by next to nothing, and Bi's in Bi₂Se₃ by over half."], "values": {"sites": {"Au": {"isomer_shift_mm_per_s": null, "quadrupole_splitting_mm_per_s": -1.96, "Vzz_1e21_V_per_m2": -18.5, "asymmetry": 0, "Vzz_axis": "along c (towards a neighbouring Ni)"}}}, "structure": {"cell": {"a": 4.36, "c": 5.457}, "sites": [["Ni", "1a", 0, 0, 0], ["Au", "1b", 0, 0, 0.5], ["Bi", "2d", "1/3", "2/3", 0.2098]], "relaxed_in": "r²SCAN", "starting_structure": "a calculated one, made by putting other elements into a structure from the Materials Project or the Crystallography Open Database and relaxing it with the learned potential PET-OMat"}, "ground_state": {"method": "r²SCAN", "program": "dft", "energy_above_hull_meV_per_atom": 0, "magnetic_order": "none"}, "notes_on_the_results": {"notes": ["The parameters are for atoms at rest. Velocities are for the γ ray of 77.3 keV. The splitting has the sign of eQVzz, for the ground level's tabulated quadrupole moment Q of +547 mb (Stone, IAEA, INDC(NDS)-0833, 2021).", "At Au the isomer shift comes out as +2.35 mm/s.", "By Löwdin's projections in the DFT code, Au's d orbitals hold 9.69 electrons, and dxy + dx²−y² − (dxz + dyz)/2 − dz² is +0.01, with z along the axis of Vzz. These counts move charge from anions to cations, so they compare only between sites with like neighbours, and to about 0.03 electron. A positive imbalance makes Vzz more positive, but uneven p orbitals, which aren't counted, often outweigh it.", "The isomer shift is against a source in Pt, from the density at the nucleus by a straight line that is fitted to the measured shifts of 12 sites. It misses those by nearly a fifth of their range, so the shift isn't given as a value."]}, "run_times": {"this_property": ["r²SCAN single point with electric field gradients (4 atoms, 12,348 k-points): 2.2 min on 4 vCPUs (Intel Xeon).", "r²SCAN single point with electric field gradients on a coarser k-mesh as a check (4 atoms, 4,500 k-points): 63 s on 4 vCPUs (Intel Xeon).", "r²SCAN single point (4 atoms, 2,250 k-points): 26 s on 4 vCPUs (AMD EPYC).", "Together these used 15 vCPU-minutes."]}}